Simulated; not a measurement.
{"formula": "PbAl2Cl8", "space_group": "C2/c", "property": "relaxed structure and formation energy", "method": {"name": "r²SCAN+rVV10", "program": "dft", "known_error": "On crystals of molecules or chains in our tests, it missed measured formation enthalpies by 0.07 eV per atom and volumes by 3% on average. Its competing phases and elements may have used any of our builds. Put on one zero, their energies agreed within 0.13 meV per atom in nine of ten, but about one magnetic run in fifty ended in another state."}, "notes": ["DFT took every step of the relaxation. No distortion of lower symmetry was looked for, except any that an order of spins or orbitals brings, so the crystal may be unstable against one.", "The values with spin–orbit coupling rest on a further run, with no atom moved. All the others leave it out. In our tests on four compounds of Pb, formation energies lay 0.12 eV per atom below measured enthalpies on average without the coupling, and 0.03 below with it.", "The hull is built from a list of measured and predicted phases of these elements, in the same method. Most of those were relaxed by a learned potential and then loosely by DFT, which in a few left the potential's cell as it was.", "Without spin–orbit coupling, which lowers free atoms of Tl, Pb, Bi and Po, the cohesive energy is too high.", "A label such as Cl1 counts that element's sites, in the structure's order.", "The formation energy is relative to fcc Pb, fcc Al and Cl₂ molecules.", "Without spin–orbit coupling, the gap in r²SCAN+rVV10 of a halide of Tl or Pb is typically about 10% too narrow.", "With spin–orbit coupling a gap in r²SCAN+rVV10 is usually too narrow, so it needn't be nearer the real one than the gap without."], "caution": "Some of these results are doubtful; see the notes after them.", "values": {"formation_energy_eV_per_atom": -1.732, "energy_above_hull_meV_per_atom": 20, "cohesive_energy_eV_per_atom": 3.65, "band_gap_eV": 4.6, "gap_is_direct": true, "least_direct_gap_eV": 4.6, "density_g_per_cm3": 3.01, "volume_Å3_per_atom": 27.35, "magnetic_order": "none", "formation_energy_with_spin_orbit_eV_per_atom": -1.703, "band_gap_with_spin_orbit_eV": 3.75, "least_direct_gap_with_spin_orbit_eV": 3.77, "dimensions_of_bonding": 1, "is_polar": false, "nearest_neighbours_Å": {"Al–Cl": 2.09, "Pb–Cl": 2.9}, "neighbours": {"Pb": "6 Cl (2 at 2.90, 2 at 2.94 and 2 at 2.98 Å) [distorted PbCl₆ trigonal prism]", "Al": "4 Cl at 2.09 to 2.19 Å [AlCl₄ tetrahedron, angles 102 to 114°]", "Cl1": "1 Al at 2.19 Å and 1 Pb at 2.98 Å (Al–Cl–Pb 91°)", "Cl2": "1 Al at 2.16 Å and 1 Pb at 2.94 Å (Al–Cl–Pb 104°)", "Cl3": "1 Al at 2.09 Å", "Cl4": "1 Al at 2.17 Å and 1 Pb at 2.90 Å (Al–Cl–Pb 94°)"}, "shortest_distances_of_other_pairs_Å": {"Pb–Al": 3.73}, "lowest_mixture_of_other_formulas": [{"formula": "AlCl3", "space_group": "C2/m", "share_of_atoms": 0.727, "formation_energy_eV_per_atom": -1.856, "structure_is_from": "the Materials Project"}, {"formula": "PbCl2", "space_group": "Pnma", "share_of_atoms": 0.273, "formation_energy_eV_per_atom": -1.464, "structure_is_from": "the Materials Project"}], "energy_above_that_mixture_meV_per_atom": 16, "lower_form_from_a_second_start": {"space_group": "C2/c", "cell": {"a": 21.452, "b": 6.948, "c": 12.335, "beta": 137.39}, "sites": [["Pb", "4e", 0, 0.1355, 0.25], ["Al", "8f", 0.095, 0.2735, 0.0403], ["Cl", "8f", 0.0476, 0.1964, 0.6604], ["Cl", "8f", 0.1337, 0.2855, 0.2577], ["Cl", "8f", 0.1229, 0.5478, 0.0042], ["Cl", "8f", 0.1702, 0.049, 0.0552]]}}, "structure": {"cell": {"a": 16.411, "b": 8.975, "c": 11.045, "beta": 132.28}, "sites": [["Pb", "4e", 0, 0.0351, 0.25], ["Al", "8f", 0.0983, 0.2678, 0.0532], ["Cl", "8f", 0.0676, 0.1732, 0.6205], ["Cl", "8f", 0.1499, 0.2552, 0.2913], ["Cl", "8f", 0.111, 0.4821, -0.0073], ["Cl", "8f", 0.1933, 0.1063, 0.0454]], "relaxed_in": "r²SCAN+rVV10", "before_relaxation": {"source": "a calculated one from the Alexandria database", "space_group": "C2/c", "cell": {"a": 18.769, "b": 8.793, "c": 12.239, "beta": 130.03}, "sites": [["Pb", "4e", 0, 0.0198, 0.25], ["Al", "8f", 0.0965, 0.2616, 0.0418], ["Cl", "8f", 0.0499, 0.2141, 0.6433], ["Cl", "8f", 0.1131, 0.2454, 0.2346], ["Cl", "8f", 0.1427, 0.4741, 0.0312], ["Cl", "8f", 0.1679, 0.0701, 0.0338]]}}, "notes_on_the_results": {"notes": ["The crystal's relaxation moved far from the starting structure.", "Through its 6 Cl, Pb shares edges with 2 Al, and corners with 2 Al. Through its 4 Cl, Al shares an edge with 1 Pb, and a corner with 1 Pb.", "The strongest bonds, judged by their lengths, form chains, and the shortest contact between those is Cl–Cl at 3.42 Å.", "Started from a learned potential's guess instead, DFT relaxes the crystal into another form, with space group C2/c and 28.29 Å³ per atom, which is 16 meV per atom lower.", "Neighbours in that form: Pb has 8 Cl (4 at 2.99, 2 at 3.04 and 2 at 3.08 Å). Al has 4 Cl (1 at 2.14 and 3 at 2.15 Å) [AlCl₄ tetrahedron, angles 105 to 111°]. Cl1 has 1 Al at 2.15 Å and 1 Pb at 3.04 Å (Al–Cl–Pb 92°). Cl2 has 1 Al at 2.15 Å and 1 Pb at 2.99 Å (Al–Cl–Pb 118°). Cl3 has 1 Al at 2.14 Å and 1 Pb at 3.08 Å (Al–Cl–Pb 134°). Cl4 has 1 Al at 2.15 Å and 1 Pb at 2.99 Å (Al–Cl–Pb 93°). The shortest Pb–Al distance is 3.78 Å.", "In that form the strongest bonds, judged by their lengths, form layers, and the shortest contact between those is Cl–Cl at 3.48 Å.", "The other values and the later notes are of the crystal, and not of that form.", "The crystal lies 20 meV per atom above another structure of this formula, one built by analogy with a form of SrAl₂Cl₈, in space group P2/c. That structure has a formation energy of −1.752 eV per atom and 27.1 Å³ per atom, and is listed with 22 atoms in its primitive cell. On its own mesh of k-points, that structure's gap is 4.7 eV in r²SCAN+rVV10.", "No moments survive from a start with parallel spins.", "The band gap is direct, at a point near k = (1.02, 0, −0.24). Here k is in the reciprocal axes of the conventional cell."]}, "run_times": {"relaxation_and_ground_state": ["The learned potential PET-MAD, first guess at the structure, which DFT may not use (22 atoms): 18 s on 4 vCPUs (Intel Xeon).", "r²SCAN+rVV10 single point, 2 runs (22 atoms, spin-polarised): 7 s (24 k-points) and 13 s (16 k-points) on 16 vCPUs (AMD EPYC).", "r²SCAN+rVV10 single point (22 atoms, 16 k-points): 18 s on 4 vCPUs (Intel Xeon).", "r²SCAN+rVV10 relaxation, 6 runs (22 atoms): from 8 s (16 k-points, 4 steps) to 14 s (16 k-points, 8 steps) on 16 vCPUs, summing to 62 s.", "r²SCAN+rVV10 single point with band energies, 2 runs (22 atoms, 18 k-points): 7 s (bands at 12 k-points) and 9 s (bands at 47 k-points) on 16 vCPUs (AMD EPYC).", "r²SCAN+rVV10+SOC single point with band energies, 2 runs (22 atoms, 16 k-points): 27 s (with a search for the band edges over many further k-points) and 29 s (bands at 14 k-points) on 16 vCPUs (Intel Xeon).", "Together these used 43 vCPU-minutes."]}}